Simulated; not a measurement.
{"formula": "Na2Li(NH2)3", "space_group": "P4_2/m", "property": "Bader charges", "method": {"name": "r²SCAN, with Bader's analysis of the density", "program": "our DFT code", "known_error": "In our tests on over 100 crystals, our DFT code's and VASP's mean charges of an element differed by 0.01 e in the median, and by about 0.3 e at most, in perchlorates, where our DFT code's match a calculation with all the electrons."}, "notes": ["A Bader charge is not an oxidation state: in a salt it's usually smaller, and in an alloy it also counts how the atoms share the space.", "Our own script averages the atoms' charges, and gives any maximum of the density on a bond between two like atoms of a non-metal or metalloid to those atoms.", "The remaining notes are on the crystal's structure and ground state.", "The gap in r²SCAN is typically 20 to 30% too narrow, by our tests."], "structure": {"cell": {"a": 6.2, "c": 10.866}, "sites": [["Na", "2a", 0, 0, 0], ["Na", "2f", 0.5, 0.5, 0.25], ["Na", "4i", 0, 0.5, 0.1425], ["Li", "4j", 0.3578, 0.3473, 0], ["N", "4j", 0.2742, 0.6607, 0], ["N", "8k", 0.2015, 0.7236, 0.3389], ["H", "8k", 0.0557, 0.6554, 0.3586], ["H", "8k", 0.1652, 0.1627, 0.2266], ["H", "8k", 0.2432, 0.3082, 0.4263]], "relaxed_in": "r²SCAN", "starting_structure": "a calculated one from the Materials Project"}, "values": {"mean_charges_e": {"Na": 0.86, "Li": 0.88, "N": -1.44, "H": 0.29}, "mean_basin_volumes_Å3": {"Na": 9.0, "Li": 3.1, "N": 19.5, "H": 4.1}}, "ground_state": {"method": "r²SCAN", "program": "our DFT code", "energy_above_hull_meV_per_atom": 0, "magnetic_order": "none"}, "run_times": {"this_property": ["Our DFT code, r²SCAN single point with Bader charges (48 atoms, 100 k-points): 11 s on 16 vCPUs (AMD EPYC)."]}}